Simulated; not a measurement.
{"material": "amorphous Zn₀.₉Hf₀.₁O₁.₁ on GaN", "family": "amorphous insulators on GaN and silicon carbide", "design": {"channel": "GaN", "host": "Zn", "guest": "Hf", "share": 0.1, "nitrogen": 0}, "what": "one cell of amorphous Zn₀.₉Hf₀.₁O₁.₁", "formula": "Hf6Zn58O70", "method": "Quenched from the melt with the learned potential PET-MAD, which also gave the vibrations, and relaxed with its cell in r²SCAN (our DFT code). The gap with vibrations is from one snapshot, so its difference from the gap at rest is noisy. A gap is at Γ. It passes over one filled level for every 20 anions, and up to as many empty ones that are spread over fewer than ten atoms. The optical permittivity is from r²SCAN in VASP.", "check_against_measurements": {"summary": "Barriers for holes were compared with 18 photoemission values from three groups, mostly of simple oxides on GaN. A change of insulator within one group's values was 0.63 eV off, against 1.03 eV for predicting no change, but among the metal oxides alone it was hardly better than predicting no change. Barriers for electrons failed the same check (1.6 eV off, no better than no change), and oxynitrides, the interface's own dipole and the other properties are unchecked.", "properties": {"barrier for holes": {"bar": "missed, with an error in a change of 0.63 eV, where 0.5 was allowed and predicting no change gives 1.03", "least_change_taken_as_resolved": "0.65 eV"}}, "failed": {"barrier for electrons": "an error in a change of 1.63 eV, against a bar of 0.50 and 1.60 for predicting no change"}}, "known_limit": "Against 12 measured cases on GaN and SiC, ten of this method's conduction edges were within about 0.8 eV, as often high as low. MgO's was about 3 eV too low, and that of an oxide of Al and Ti 1.5 eV too high. So a change in the barrier for electrons between insulators was no better than predicting none.", "caveats": ["By our own rule, a cell is partly crystallised if its cations' strongest Bragg peak is over half a perfect crystal's. Glassy ones have 0.15 to 0.4 of it, and some lie between.", "The hybrid's gaps of these glasses can miss those of real films by about 2 eV either way. Silica's is 9.9 eV against a measured 8.9 (Afanas'ev and Stesmans, 2000), and MgO's barriers on GaN are 2.3 eV for holes and 0.1 for electrons, against a measured 1.2 and 2.8 (Supardan and colleagues, 2019)."], "quench_ps": 15.3, "partly_crystallised": false, "density_g_cm3": 5.91, "optical_permittivity_zz": 4.17, "gap_ev": {"r2scan": 1.663, "hse06": 2.861, "dielectric_dependent_pbe0": 3.488, "dielectric_dependent_pbe0_with_vibrations": 3.343}, "cations": {"Hf": {"anions_around": 6.0, "median_bond_angstrom": 2.093}, "Zn": {"anions_around": 3.983, "median_bond_angstrom": 1.974}}, "largest_force_left_ev_angstrom": 0.017, "structure_from_learned_potential": {"lattice_angstrom": [[11.908, 0.0, 0.0], [0.0, 11.908, 0.0], [0.0, 0.0, 11.908]], "sites_fractional": [["O", 0.9315, 0.545, 0.5657], ["O", 0.3939, 0.9307, 0.9305], ["O", 0.9166, 0.9701, 0.9556], ["Zn", 0.8538, 0.4452, 0.2019], ["O", 0.2677, 0.8665, 0.3567], ["Zn", 0.1012, 0.5647, 0.3173], ["Zn", 0.2929, 0.5099, 0.7408], ["Zn", 0.1978, 0.2787, 0.7757], ["Zn", 0.7152, 0.8629, 0.6446], ["O", 0.1559, 0.9624, 0.9976], ["O", 0.763, 0.4388, 0.4079], ["Zn", 0.0119, 0.1501, 0.4339], ["Zn", 0.1936, 0.5747, 0.5391], ["O", 0.3394, 0.1949, 0.0189], ["Zn", 0.7257, 0.2906, 0.7671], ["Zn", 0.3896, 0.6855, 0.8632], ["O", 0.8159, 0.3787, 0.8664], ["Hf", 0.394, 0.9236, 0.2462], ["O", 0.3167, 0.3887, 0.8438], ["Zn", 0.289, 0.2094, 0.244], ["Hf", 0.2651, 0.3654, 0.0068], ["O", 0.955, 0.2755, 0.528], ["O", 0.6618, 0.9397, 0.0171], ["O", 0.45, 0.2726, 0.2209], ["O", 0.1623, 0.6076, 0.7037], ["Zn", 0.7808, 0.9028, 0.9071], ["O", 0.7858, 0.616, 0.1804], ["O", 0.6779, 0.8512, 0.8013], ["Zn", 0.6621, 0.3557, 0.5032], ["O", 0.7191, 0.6667, 0.416], ["O", 0.5118, 0.0202, 0.1732], ["O", 0.1544, 0.2172, 0.3611], ["Zn", 0.6461, 0.7012, 0.8431], ["Zn", 0.7499, 0.2984, 0.0087], ["Zn", 0.5198, 0.8627, 0.0097], ["O", 0.6124, 0.2085, 0.0117], ["O", 0.1411, 0.4741, 0.9844], ["O", 0.7579, 0.6382, 0.9515], ["Zn", 0.4183, 0.4945, 0.4955], ["Zn", 0.9009, 0.6989, 0.5342], ["Zn", 0.0698, 0.9709, 0.8615], ["Zn", 0.806, 0.5365, 0.8248], ["Zn", 0.4895, 0.1655, 0.1043], ["O", 0.4379, 0.5891, 0.7399], ["O", 0.8609, 0.0777, 0.4314], ["Hf", 0.9309, 0.42, 0.4422], ["Zn", 0.195, 0.7751, 0.7008], ["O", 0.5818, 0.7762, 0.5734], ["O", 0.0691, 0.8222, 0.7977], ["O", 0.1815, 0.2167, 0.6088], ["O", 0.5, 0.8806, 0.3687], ["O", 0.93, 0.4534, 0.0622], ["Zn", 0.6363, 0.7981, 0.3797], ["O", 0.5596, 0.5624, 0.1955], ["Zn", 0.7619, 0.2375, 0.2657], ["O", 0.2317, 0.6049, 0.2246], ["Zn", 0.0715, 0.6757, 0.8702], ["Zn", 0.6332, 0.0768, 0.9248], ["Zn", 0.4428, 0.2859, 0.8002], ["Zn", 0.8601, 0.6864, 0.3013], ["O", 0.946, 0.5422, 0.3128], ["O", 0.3851, 0.9817, 0.5963], ["Zn", 0.8947, 0.6129, 0.0425], ["O", 0.2828, 0.0497, 0.2172], ["O", 0.2873, 0.4382, 0.5932], ["O", 0.0688, 0.1411, 0.148], ["Zn", 0.6632, 0.6238, 0.5631], ["O", 0.578, 0.3535, 0.8016], ["O", 0.2091, 0.3384, 0.1723], ["O", 0.3538, 0.7931, 0.7347], ["Zn", 0.4877, 0.2443, 0.3768], ["Zn", 0.2818, 0.7045, 0.3582], ["O", 0.1368, 0.8763, 0.5844], ["O", 0.0285, 0.7053, 0.0352], ["Zn", 0.0156, 0.864, 0.0514], ["Zn", 0.2692, 0.9221, 0.5067], ["O", 0.568, 0.4823, 0.5502], ["Zn", 0.4381, 0.7084, 0.6179], ["O", 0.745, 0.1235, 0.8115], ["Zn", 0.0223, 0.5053, 0.6951], ["O", 0.9694, 0.5484, 0.846], ["Zn", 0.2717, 0.8483, 0.9982], ["Zn", 0.6578, 0.6216, 0.0759], ["Zn", 0.1805, 0.1246, 0.0321], ["Zn", 0.1246, 0.0205, 0.2491], ["Zn", 0.5618, 0.4868, 0.7211], ["O", 0.8686, 0.8241, 0.6249], ["O", 0.6916, 0.5935, 0.7234], ["O", 0.6459, 0.2286, 0.3851], ["O", 0.1117, 0.4401, 0.4364], ["Zn", 0.3826, 0.0896, 0.9025], ["O", 0.656, 0.0015, 0.5692], ["O", 0.8027, 0.0884, 0.2038], ["O", 0.7089, 0.3625, 0.1605], ["O", 0.0539, 0.9937, 0.3913], ["Hf", 0.9941, 0.3759, 0.9289], ["Zn", 0.8963, 0.1191, 0.8567], ["O", 0.1348, 0.26, 0.9397], ["Zn", 0.4327, 0.9297, 0.7584], ["Zn", 0.3122, 0.4577, 0.2348], ["Zn", 0.0634, 0.2822, 0.2293], ["Zn", 0.3318, 0.1347, 0.6152], ["Zn", 0.7288, 0.1314, 0.4932], ["O", 0.9212, 0.7988, 0.3937], ["Zn", 0.6304, 0.1034, 0.6923], ["O", 0.2523, 0.6947, 0.9518], ["Zn", 0.9225, 0.0947, 0.0924], ["O", 0.3558, 0.6465, 0.4912], ["O", 0.3304, 0.1755, 0.7723], ["O", 0.3891, 0.7982, 0.1341], ["O", 0.524, 0.6984, 0.969], ["O", 0.919, 0.3129, 0.2926], ["O", 0.5207, 0.0592, 0.8009], ["O", 0.0044, 0.0673, 0.7418], ["O", 0.3532, 0.4057, 0.3769], ["O", 0.3736, 0.2096, 0.4788], ["Zn", 0.1666, 0.6128, 0.0703], ["Hf", 0.8809, 0.9557, 0.3198], ["Hf", 0.2326, 0.318, 0.4772], ["O", 0.9836, 0.9321, 0.1886], ["Zn", 0.5429, 0.3975, 0.1601], ["Zn", 0.081, 0.8348, 0.4303], ["O", 0.0442, 0.3508, 0.7552], ["Zn", 0.4251, 0.6343, 0.1038], ["Zn", 0.0211, 0.2127, 0.6597], ["O", 0.9051, 0.2235, 0.983], ["O", 0.6923, 0.2419, 0.6147], ["O", 0.3852, 0.4727, 0.0822], ["O", 0.1301, 0.6799, 0.4314], ["O", 0.7328, 0.8827, 0.2829], ["Zn", 0.6723, 0.991, 0.1739], ["Zn", 0.9942, 0.9121, 0.6628], ["Zn", 0.6793, 0.5433, 0.3104], ["Zn", 0.5197, 0.9325, 0.5198]]}, "structure_after_r2scan": {"lattice_angstrom": [[11.756, 0.032, -0.264], [0.032, 11.648, 0.162], [-0.264, 0.162, 12.284]], "sites_fractional": [["O", 0.9317, 0.5423, 0.5577], ["O", 0.3934, 0.9322, 0.9236], ["O", 0.9152, 0.9701, 0.9621], ["Zn", 0.8563, 0.4477, 0.1966], ["O", 0.2799, 0.8758, 0.3506], ["Zn", 0.1143, 0.5612, 0.3128], ["Zn", 0.293, 0.4996, 0.7359], ["Zn", 0.1835, 0.2746, 0.7989], ["Zn", 0.7033, 0.8665, 0.6513], ["O", 0.1559, 0.9613, 0.0003], ["O", 0.7675, 0.443, 0.3981], ["Zn", 0.0338, 0.1443, 0.4483], ["Zn", 0.1931, 0.5689, 0.5358], ["O", 0.3401, 0.1962, 0.0156], ["Zn", 0.7331, 0.2909, 0.7609], ["Zn", 0.3857, 0.6755, 0.8677], ["O", 0.8076, 0.3862, 0.8649], ["Hf", 0.4015, 0.9251, 0.2421], ["O", 0.3134, 0.3848, 0.8506], ["Zn", 0.2966, 0.2112, 0.2462], ["Hf", 0.2674, 0.3681, 0.0103], ["O", 0.9564, 0.2741, 0.5212], ["O", 0.6597, 0.9469, 0.0119], ["O", 0.4568, 0.2706, 0.2264], ["O", 0.1634, 0.6, 0.6905], ["Zn", 0.7758, 0.9049, 0.9096], ["O", 0.7883, 0.6264, 0.179], ["O", 0.6689, 0.8582, 0.8034], ["Zn", 0.6766, 0.3583, 0.5008], ["O", 0.715, 0.6742, 0.4312], ["O", 0.5163, 0.0229, 0.1677], ["O", 0.17, 0.2174, 0.353], ["Zn", 0.6348, 0.704, 0.8426], ["Zn", 0.7426, 0.304, 0.0032], ["Zn", 0.5195, 0.8642, 0.0109], ["O", 0.6043, 0.2132, 0.0022], ["O", 0.14, 0.4798, 0.9831], ["O", 0.7569, 0.6457, 0.952], ["Zn", 0.4215, 0.486, 0.5018], ["Zn", 0.8683, 0.6945, 0.5277], ["Zn", 0.068, 0.9674, 0.8649], ["Zn", 0.8053, 0.5502, 0.8267], ["Zn", 0.4915, 0.1743, 0.1034], ["O", 0.4377, 0.5821, 0.7492], ["O", 0.8746, 0.0676, 0.4342], ["Hf", 0.9379, 0.4217, 0.4367], ["Zn", 0.1893, 0.771, 0.7023], ["O", 0.5647, 0.7805, 0.5875], ["O", 0.0688, 0.8188, 0.8007], ["O", 0.1668, 0.1866, 0.5772], ["O", 0.5119, 0.8923, 0.367], ["O", 0.927, 0.4551, 0.0582], ["Zn", 0.6497, 0.8125, 0.3753], ["O", 0.5649, 0.5697, 0.199], ["Zn", 0.7655, 0.2416, 0.2707], ["O", 0.2425, 0.6057, 0.2259], ["Zn", 0.0743, 0.674, 0.8821], ["Zn", 0.6215, 0.0844, 0.9127], ["Zn", 0.4294, 0.2795, 0.7914], ["Zn", 0.8805, 0.6946, 0.2882], ["O", 0.9556, 0.5447, 0.3033], ["O", 0.3662, 0.9701, 0.5877], ["Zn", 0.8936, 0.6204, 0.0453], ["O", 0.2862, 0.0526, 0.2045], ["O", 0.2956, 0.4206, 0.5975], ["O", 0.0668, 0.1328, 0.1536], ["Zn", 0.643, 0.6333, 0.5678], ["O", 0.5717, 0.3311, 0.7744], ["O", 0.2104, 0.3405, 0.1683], ["O", 0.349, 0.7898, 0.7444], ["Zn", 0.493, 0.2447, 0.3844], ["Zn", 0.2877, 0.7139, 0.369], ["O", 0.1239, 0.8717, 0.5888], ["O", 0.0314, 0.7073, 0.0388], ["Zn", 0.0197, 0.8698, 0.0615], ["Zn", 0.2336, 0.9497, 0.4896], ["O", 0.576, 0.4791, 0.5526], ["Zn", 0.4241, 0.7076, 0.6293], ["O", 0.7392, 0.1199, 0.8097], ["Zn", 0.0178, 0.5077, 0.6929], ["O", 0.9712, 0.5497, 0.8391], ["Zn", 0.2752, 0.8475, 0.995], ["Zn", 0.6571, 0.6301, 0.0745], ["Zn", 0.1853, 0.1211, 0.0489], ["Zn", 0.1355, 0.0073, 0.2537], ["Zn", 0.5642, 0.4811, 0.7199], ["O", 0.8542, 0.8167, 0.626], ["O", 0.6832, 0.6001, 0.7273], ["O", 0.6555, 0.2274, 0.3875], ["O", 0.1206, 0.4391, 0.4368], ["Zn", 0.3728, 0.0919, 0.9009], ["O", 0.6464, 0.0073, 0.5682], ["O", 0.8116, 0.0921, 0.2027], ["O", 0.7107, 0.3617, 0.1532], ["O", 0.0836, 0.9922, 0.4007], ["Hf", 0.9891, 0.3808, 0.9302], ["Zn", 0.8944, 0.1193, 0.8555], ["O", 0.1282, 0.2609, 0.952], ["Zn", 0.4282, 0.9303, 0.755], ["Zn", 0.3204, 0.4529, 0.2375], ["Zn", 0.0664, 0.2777, 0.2296], ["Zn", 0.3237, 0.1243, 0.621], ["Zn", 0.7433, 0.125, 0.4971], ["O", 0.9113, 0.7998, 0.3981], ["Zn", 0.6237, 0.1138, 0.6838], ["O", 0.2517, 0.6911, 0.9544], ["Zn", 0.9198, 0.1039, 0.087], ["O", 0.3557, 0.6398, 0.4996], ["O", 0.3036, 0.1709, 0.7705], ["O", 0.3957, 0.8017, 0.1303], ["O", 0.524, 0.6967, 0.9724], ["O", 0.9237, 0.315, 0.2904], ["O", 0.5068, 0.0713, 0.7855], ["O", 0.9979, 0.0646, 0.7457], ["O", 0.3635, 0.3995, 0.3792], ["O", 0.3893, 0.2068, 0.4951], ["Zn", 0.1707, 0.6125, 0.0774], ["Hf", 0.886, 0.9596, 0.3143], ["Hf", 0.2425, 0.3084, 0.4775], ["O", 0.0, 0.9089, 0.207], ["Zn", 0.5481, 0.4016, 0.1644], ["Zn", 0.066, 0.8212, 0.4479], ["O", 0.0386, 0.3447, 0.7559], ["Zn", 0.4256, 0.6366, 0.1112], ["Zn", 0.0212, 0.2102, 0.6571], ["O", 0.8985, 0.2257, 0.977], ["O", 0.7145, 0.2417, 0.6113], ["O", 0.3915, 0.4714, 0.0873], ["O", 0.1362, 0.679, 0.4222], ["O", 0.7411, 0.8825, 0.2688], ["Zn", 0.6774, 0.9975, 0.162], ["Zn", 0.9833, 0.9027, 0.6679], ["Zn", 0.6851, 0.5609, 0.3142], ["Zn", 0.5048, 0.9326, 0.5177]]}, "run_times": ["r²SCAN and HSE06 on the channel's crystal in our DFT code (4 atoms): 11 s on 16 vCPUs (Intel Xeon).", "melt, quench and vibrations of the glass with PET-MAD, 6 runs (134 atoms): 1,139 to 3,505 s each on 4 vCPUs (AMD EPYC, Intel Xeon).", "r²SCAN relaxation of the glass in our DFT code, 6 runs (134 atoms): 157 to 312 s each on 16 vCPUs (AMD EPYC, Intel Xeon).", "levels of the glass in our DFT code, once with HSE06 and twice with dielectric-dependent PBE0, 6 runs (134 atoms): 590 to 1,061 s each on 16 vCPUs (AMD EPYC, Intel Xeon).", "melt and quench of the insulator on the channel with PET-MAD, 10 runs (318 atoms): 1,080 to 5,037 s each on 16 vCPUs (AMD EPYC, Intel Xeon).", "r²SCAN relaxation of the stack in our DFT code, 10 runs (408 atoms): 407 to 1,133 s each on 16 vCPUs (AMD EPYC, Intel Xeon)."]}